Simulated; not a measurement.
{"formula": "YPt2In3", "space_group": "P6/mmm", "property": "relaxed structure and formation energy", "method": {"name": "r²SCAN", "program": "our DFT code", "known_error": "On alloys and other crystals with few anions or none in our tests, it missed measured formation enthalpies by 0.05 eV per atom and volumes by 1.5% on average. Its competing phases and elements may have used any of our builds. Put on one zero, their energies agreed within 0.13 meV per atom in nine of ten, but about one magnetic run in fifty ended in another state."}, "notes": ["A learned potential took the relaxation's first steps, and DFT finished it. No distortion of lower symmetry was looked for, except any that an order of spins or orbitals brings, so the crystal may be unstable against one.", "The values with spin–orbit coupling rest on a further run, with no atom moved. All the others leave it out. In our tests on six compounds, our DFT code and VASP differed by 0.01 eV per atom on average in the coupling's effect on the formation energy.", "The hull is built from a list of measured and predicted phases of these elements, in the same method. Most of those were relaxed by a learned potential and then loosely by DFT, which in a few left the potential's cell as it was.", "In our tests the cohesive energies of 22 transition metals missed by 0.4 eV per atom on average, and a compound carries its elements' errors in proportion.", "The states at the Fermi level are averaged over about 0.1 eV.", "The formation energy is relative to hcp Y (ferromagnetic in r²SCAN, unlike the real metal; the moments lower that metal by about 40 meV per Y atom), fcc Pt and tetragonal In.", "Our list of phases has no other structure of this formula, so none was compared."], "values": {"formation_energy_eV_per_atom": -0.636, "energy_above_hull_meV_per_atom": 231, "cohesive_energy_eV_per_atom": 4.42, "band_gap_eV": 0.0, "states_at_fermi_level_per_eV_per_atom": 0.37, "unenhanced_sommerfeld_coefficient_mJ_per_K2_per_mol_of_atoms": 0.87, "density_g_per_cm3": 10.73, "volume_Å3_per_atom": 21.24, "magnetic_order": "none", "formation_energy_with_spin_orbit_eV_per_atom": -0.612, "band_gap_with_spin_orbit_eV": 0.0, "states_at_fermi_level_with_spin_orbit_per_eV_per_atom": 0.37, "dimensions_of_bonding": 3, "is_polar": false, "nearest_neighbours_Å": {"Pt–In": 2.77, "Y–Pt": 3.32}, "neighbours": {"Y": "6 Pt at 3.32 Å and 12 In at 3.64 Å", "Pt": "6 In at 2.77 Å, 3 Y at 3.32 Å and 3 Pt at 3.32 Å", "In": "4 Pt at 2.77 Å, 4 In at 2.88 Å and 4 Y at 3.64 Å [icosahedron]"}, "lowest_mixture_of_other_formulas": [{"formula": "PtIn2", "space_group": "Fm-3m", "share_of_atoms": 0.5, "formation_energy_eV_per_atom": -0.608, "structure_is_from": "the Materials Project"}, {"formula": "YPtIn", "space_group": "P-62m", "share_of_atoms": 0.5, "formation_energy_eV_per_atom": -1.126, "structure_is_from": "the Materials Project"}], "energy_above_that_mixture_meV_per_atom": 231}, "structure": {"cell": {"a": 5.756, "c": 4.442}, "sites": [["Y", "1a", 0, 0, 0], ["Pt", "2c", "1/3", "2/3", 0], ["In", "3g", 0.5, 0, 0.5]], "relaxed_in": "r²SCAN", "before_relaxation": {"source": "a guess, made by putting other elements into a structure that a learned potential had relaxed, and scaling its cell", "space_group": "P6/mmm", "cell": {"a": 5.804, "c": 4.532}, "sites": [["Y", "1a", 0, 0, 0], ["Pt", "2c", "1/3", "2/3", 0], ["In", "3g", 0.5, 0, 0.5]]}}, "notes_on_the_results": {"notes": ["No lower state came from starting with parallel or opposed spins."]}, "run_times": {"relaxation_and_ground_state": ["The learned potential PET-MAD, first guess at the structure, which DFT may not use (6 atoms): 13 s on 4 vCPUs (AMD EPYC).", "Our DFT code, r²SCAN single point, 9 runs: from 6 s (6 atoms, 288 k-points, light settings) to 29 s (12 atoms, 144 k-points, spin-polarised, light settings) on 4 vCPUs (AMD EPYC), summing to 2.2 min.", "Our DFT code, r²SCAN relaxation (6 atoms, 441 k-points, 5 steps): 14 s on 4 vCPUs (AMD EPYC).", "Our DFT code, r²SCAN single point with band energies (6 atoms, 441 k-points, bands at 166 k-points): 15 s on 4 vCPUs (AMD EPYC).", "Our DFT code, r²SCAN single point with density of states (6 atoms, 175 k-points, 1,400-point k-mesh for the density of states): 10 s on 4 vCPUs (AMD EPYC).", "Our DFT code, r²SCAN+SOC single point with density of states (6 atoms, 175 k-points, 1,400-point k-mesh for the density of states): 14 s on 16 vCPUs (AMD EPYC).", "Together these used 16 vCPU-minutes."]}}